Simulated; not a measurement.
{"formula": "Hg4I", "space_group": "C2/m", "property": "Bader charges", "method": {"name": "r²SCAN+rVV10, with Bader's analysis of the density", "program": "our DFT code", "known_error": "In our tests on over 100 crystals, our DFT code's and VASP's mean charges of an element differed by 0.01 e in the median, and by about 0.3 e at most, in perchlorates, where our DFT code's match a calculation with all the electrons."}, "notes": ["A Bader charge is not an oxidation state: in a salt it's usually smaller, and in an alloy it also counts how the atoms share the space.", "Our own script averages the atoms' charges, and gives any maximum of the density on a bond between two like atoms of a non-metal or metalloid to those atoms.", "Electrons between the atoms, as in an electride, count as an atom's unless the density has a maximum there.", "The values leave out spin–orbit coupling."], "structure": {"cell": {"a": 12.346, "b": 5.216, "c": 9.078, "beta": 92.86}, "sites": [["Hg", "4i", 0.0661, 0, 0.3777], ["Hg", "4i", 0.1126, 0, 0.0674], ["Hg", "4i", 0.2725, 0, 0.8434], ["Hg", "4i", 0.3071, 0, 0.5324], ["I", "4i", 0.4164, 0, 0.2348]], "relaxed_in": "r²SCAN+rVV10", "starting_structure": "a calculated one from the Alexandria database"}, "values": {"mean_charges_e": {"Hg": 0.1, "I": -0.41}, "mean_basin_volumes_Å3": {"Hg": 26.7, "I": 39.1}}, "ground_state": {"method": "r²SCAN+rVV10", "program": "our DFT code", "energy_above_hull_meV_per_atom": 16, "magnetic_order": "none"}, "notes_on_the_results": {"notes": ["The remaining notes are on the crystal's structure and ground state.", "The crystal's relaxation began in space group C2 with 10 atoms in the primitive cell, and ended within 0.03 Å of the higher symmetry of space group C2/m."]}, "run_times": {"this_property": ["Our DFT code, r²SCAN+rVV10 single point with Bader charges (10 atoms, 320 k-points): 46 s on 16 vCPUs (Intel Xeon)."]}}